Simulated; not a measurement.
{"property": "migration barrier of a dopant or an impurity", "host": "YF3", "host_structure": "orthorhombic", "guest": "Cu", "defect": "interstitial Cu", "charge": 1, "unpaired_electrons": 0, "choice_of_charge": "A rough first look in r²SCAN tried the charges +2, +1 and 0. This one was taken as the lowest of those over part of the gap. It needn't be the stable one at a given Fermi level.", "definition": "The highest point of the lowest path that was found on which the guest can travel without end in at least one direction, counted from the defect's lowest form (a form is a relaxed local minimum), at a fixed charge and spin. As for diffusion in equilibrium, the path needn't pass through that form, though a guest that starts there has to get out of it first. The guest may take a host atom's site while that atom stays beside it (within 3.3 Å for the lowest form, unless the path has a lower one, and about 4.6 Å on the way, or 0.3 Å more in the larger cell). It leaves out the energy to form the defect, and any trapping at others.", "method": "Plane-wave PAW DFT in our DFT code, on the host's r²SCAN lattice, with the supercell fixed and all atoms free. Forms were relaxed from many starts and joined by climbing-image elastic bands, in r²SCAN at 420 eV, in 64 sites with one mean-value k-point. The search then went on from its low forms and hops in 256 sites with the Γ point. In all it took 61 relaxations and 19 bands in r²SCAN. r²SCAN's barrier is from single points on the deciding structures, at 520 eV with one mean-value k-point. HSE06's adds to each of those the change from r²SCAN to HSE06 in the 64-site cell, where both relaxed the forms and the bands. HSE06 had no search of its own. The barrier has no spin polarisation. Single points at 420 eV, with the searches' k-points, then tested the lowest form and the highest saddle against r²SCAN's triplet and, if that lay under 2.5 eV above, against a start with opposite spins. Warnings about magnetism can come from those. A charged cell has a uniform background, and no correction, which would nearly cancel in a barrier. There is no zero-point, thermal, spin–orbit or added dispersion term.", "known_errors": "Against measured barriers of interstitials, r²SCAN missed 13 in covalent semiconductors, mostly silicon, by 0.11 eV on average (at worst 0.75 too low); 5 of H, Li and He in TiO₂, SnO₂ and In₂O₃ by 0.42 eV on average (at worst 1.15 too low); and 10 loosely measured ones, most in nitrides, by 0.43 eV on average (at worst 1.15 too low). HSE06 did about as well. None was of a halogen or in HfO₂, ZrO₂ or Al₂O₃, and a measured barrier can include trapping or be along a harder direction. The search can miss a lower form or path. A second one, with other random starts and twice the effort, moved 3 of 97 barriers by over 0.1 eV. VASP, on the same structures, came within 0.02 eV of 18 r²SCAN barriers of closed-shell defects in hosts with a gap, on average, and 0.11 at worst.", "migration_barrier_eV": {"r2SCAN": 0.71, "HSE06": 0.71}, "r2SCAN_barrier_is_for_travel": "along [0 1 0]", "directions": {"about": "These are r²SCAN's as relaxed, and those by extent count from form A. Directions and planes are in the conventional cell, and stand for their equivalents, which together may span more dimensions than one path does. All but the lowest had a lighter search, and so are upper bounds.", "r2SCAN_barriers_by_extent_of_travel_eV": {"along [0 1 0]": 0.7, "in all three dimensions": 1.03}}, "path": {"about": "Structures and energies here are r²SCAN's as relaxed, before the final single points, and energies count from form A. A letter stands for all of a form's copies by symmetry, and a hop may be taken either way. Up to five of the lowest forms are listed, with those on the path. Other atoms than those named may lie well off their sites.", "forms": {"A": {"r2SCAN_energy_eV": 0.0, "is": "Cu between the sites. Nearest to the guest are 5 F at 1.94 to 2.13 Å and 1 F at 2.35 Å."}}, "hops": [{"hop": 1, "between": ["A", "A"], "largest_moves": "Cu by 3.4 Å", "r2SCAN_energies_along_it_eV": [0.0, 0.06, 0.2, 0.53, 0.7, 0.56, 0.24, 0.07, 0.0, 0.0], "is_the_highest": true}], "a_sequence_of_hops_that_repeats": [1], "at_the_highest_saddle": "Nearest to the guest are 3 F at 1.83 to 1.98 Å and 1 F at 2.28 Å."}, "r2SCAN_as_relaxed_by_sites_in_the_supercell_eV": {"64": 0.8, "256": 0.7, "64, for the larger cell's form and saddle": 0.8}, "structures": {"about": "The cells are the host's r²SCAN ones. The atoms are those within 4.5 Å of the guest, in Å from it, as r²SCAN relaxed them. The saddle needn't lie beside the lowest form.", "space_group": "Pnma (62)", "conventional_cell_ang": [[6.374, 0.0, 0.0], [0.0, 6.862, 0.0], [0.0, 0.0, 4.377]], "supercell_ang": [[12.748, 0.0, -8.754], [-12.748, 0.0, -8.754], [0.0, 13.723, 8.754]], "lowest_form": ["Cu 0.00 0.00 0.00", "F -0.43 -1.77 -0.67", "F 0.12 1.95 0.43", "F -1.19 -0.33 1.69", "F 0.97 0.61 -1.78", "F 2.05 -0.26 0.52", "F -2.20 0.55 -0.59", "Y 0.83 -1.64 2.13", "F 0.93 0.57 2.69", "Y -1.01 1.90 -2.14", "Y -2.53 -1.66 0.27", "Y 2.33 1.95 -0.38", "F -1.14 -0.29 -2.82", "Y 0.72 -1.64 -2.67", "Y -0.95 1.90 2.52", "F -1.07 -2.84 1.61", "F 1.97 -2.81 0.50", "F 0.90 3.13 -1.72", "F 2.88 -1.57 -1.87", "F -2.21 3.11 -0.61", "F -3.11 1.85 1.76", "F 3.23 1.87 1.72", "F -3.43 -1.59 -1.83", "F 4.13 0.58 -0.60", "Y 3.91 -1.58 0.19", "F 0.95 -3.73 -1.76", "F -1.18 -2.90 -2.85", "F 3.01 -1.59 2.54", "F 0.96 3.15 2.69", "F -0.26 -1.60 4.03", "F -4.33 -0.30 0.49", "F -2.27 -3.75 -0.57", "F 2.03 -0.29 -3.94", "F -1.16 4.00 1.63", "F -2.25 0.57 3.84"], "highest_saddle": ["Cu 0.00 0.00 0.00", "F -1.70 0.00 0.68", "F 1.14 1.32 -0.94", "F 1.14 -1.32 -0.94", "F 1.75 0.00 1.46", "F -0.07 2.05 1.42", "F -0.07 -2.05 1.42", "Y -0.35 0.00 2.61", "Y -0.11 0.00 -2.65", "F -1.96 1.23 -1.86", "F -1.96 -1.23 -1.86", "Y 3.02 0.00 -0.49", "Y -3.48 0.00 -0.58", "F 2.10 0.00 -2.87", "F -0.91 3.42 -0.61", "F -0.91 -3.42 -0.61", "Y 1.28 3.45 0.06", "Y 1.27 -3.45 0.06", "F -2.18 1.35 2.69", "F -2.18 -1.35 2.69", "F -0.01 2.20 -3.01", "F -0.01 -2.20 -3.01", "F 3.14 2.14 0.32", "F 3.14 -2.14 0.32", "F -3.21 2.15 0.29", "F -3.22 -2.15 0.29", "F 1.09 1.28 3.70", "F 1.09 -1.28 3.70", "Y -1.93 3.42 1.72", "Y -1.93 -3.42 1.72"]}, "warnings_in_any_run_including_those_set_aside": {"cutoff_below_recommended": "The cutoff of 420 eV is below the recommended 500 eV.", "barrier_in_doubt": "The path is highest at an end point, so it has no barrier, to the accuracy of force_tolerance."}, "run_times": ["a first look at one charge, with several r²SCAN relaxations side by side, in our DFT code (65 atoms): 216 s on 16 vCPUs (AMD EPYC).", "a stretch of the search, which is many r²SCAN relaxations and elastic bands, in our DFT code, 2 runs (65 to 257 atoms): 1,054 to 2,839 s each on 16 vCPUs (AMD EPYC).", "r²SCAN single point, in our DFT code, 2 runs (65 atoms): 15 s each on 16 vCPUs (AMD EPYC).", "r²SCAN single point, at the higher cutoff and on the finer mesh, in our DFT code, 2 runs (257 atoms): 76 to 80 s each on 16 vCPUs (AMD EPYC).", "relaxations in r²SCAN and then in HSE06, in our DFT code (65 atoms): 56 s on 16 vCPUs (AMD EPYC).", "elastic bands in r²SCAN and then in HSE06, with their ends' relaxations, in our DFT code (65 atoms): 274 s on 16 vCPUs (AMD EPYC).", "HSE06 single point, in our DFT code (65 atoms): 28 s on 16 vCPUs (AMD EPYC).", "r²SCAN single points that test a closed shell against spin-polarised states, in our DFT code, 3 runs (65 to 257 atoms): 23 to 181 s each on 16 vCPUs (AMD EPYC)."]}